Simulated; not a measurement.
{"formula": "BaZr2O5", "space_group": "C2/m", "property": "spin–orbit splittings at the band edges", "method": {"name": "r²SCAN with spin–orbit coupling", "program": "dft", "known_error": "In our tests on 11 semiconductors with no atom heavier than tellurium, r²SCAN's split-off energies were typically 5% under the measured ones (in Carrier and Wei, arXiv:cond-mat/0403409), while its gaps are usually too narrow, and its spin splittings have had only one test against measurement (Sakano et al., arXiv:1205.3005)."}, "notes": ["The bands, and so the gap, were made self-consistent with spin–orbit coupling, with no atom moved.", "The crystal has an inversion, which with time reversal keeps every level twofold, so no band's spins are split.", "Coordinates of k are in the reciprocal axes of the conventional cell.", "The remaining notes are on the crystal's structure and ground state.", "The gap in r²SCAN is typically 20 to 30% too narrow, by our tests."], "values": {"r²SCAN_gap_without_the_coupling_eV": 3.68, "r²SCAN_gap_with_the_coupling_eV": 3.68, "valence_top_at": "near k = (0, 0.5, 0.5)", "conduction_bottom_at": "zone-boundary point k = (1, 0, −0.5)", "valence_spin_splitting_meV": 0, "valence_spin_splitting_coefficient_α_eV_Å": 0, "conduction_spin_splitting_meV": 0, "conduction_spin_splitting_coefficient_α_eV_Å": 0}, "structure": {"cell": {"a": 18.38, "b": 4.127, "c": 9.874, "beta": 102.17}, "sites": [["Ba", "2a", 0, 0, 0], ["Ba", "4i", 0.1494, 0, 0.5028], ["Zr", "4i", 0.2924, 0, 0.1292], ["Zr", "4i", 0.3421, 0, 0.8159], ["Zr", "4i", 0.4624, 0, 0.2915], ["O", "2d", 0, 0.5, 0.5], ["O", "4i", 0.0379, 0, 0.7231], ["O", "4i", 0.1765, 0, 0.1629], ["O", "4i", 0.2377, 0, 0.8991], ["O", "4i", 0.2983, 0, 0.6196], ["O", "4i", 0.35, 0, 0.3198], ["O", "4i", 0.3873, 0, 0.0617], ["O", "4i", 0.4497, 0, 0.8111]], "relaxed_in": "r²SCAN", "starting_structure": "a guess, made by putting other elements into another crystal's structure, and relaxing or resizing it with learned potentials"}, "ground_state": {"method": "r²SCAN", "program": "dft", "energy_above_hull_meV_per_atom": 88, "magnetic_order": "none"}, "notes_on_the_results": {"notes": ["Without the coupling, neither edge is a threefold level that lies clear of the other bands, so no split-off energy is given."]}, "run_times": {"this_property": ["r²SCAN+SOC single point with band energies (24 atoms, 24 k-points, with a search for the band edges over many further k-points): 36 s on 16 vCPUs (AMD EPYC)."]}}